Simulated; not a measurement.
{"formula": "YScMg", "space_group": "I4mm", "property": "plasma frequency and Fermi velocity", "method": {"name": "r²SCAN", "program": "The DFT code and BoltzTraP2 26.3.1", "known_error": "In our tests on 28 metals, its plasma frequencies missed the measured ones by 13% in the median and were mostly too high, most of all in the magnets Fe and FeSn, at 1.7 and 2.6 times the measured."}, "notes": ["BoltzTraP2 interpolated the bands from 638 irreducible k-points. The sums over the Fermi surface are at 300 K, without spin–orbit coupling. The plasma frequency is Drude's, unscreened. All electrons are taken to have one mean free path λ, which isn't calculated. Correlations that make electrons heavier are left out.", "These are the figures of the magnetic order that is given, and can change much with that order.", "The remaining notes are on the crystal's structure and ground state.", "r²SCAN can give a metal moments that are too large, or that the real one lacks, and can choose the wrong order."], "values": {"plasma_frequency_eV": 2.81, "rms_fermi_velocity_1e5_m_per_s": 3.35, "resistivity_times_mean_free_path_1e-16_ohm_m2": 22.0, "lowest_plasma_frequency_eV": 2.57, "highest_plasma_frequency_eV": 2.92, "resistivity_times_mean_free_path_along_best_axis_1e-16_ohm_m2": 21.4, "resistivity_times_mean_free_path_along_worst_axis_1e-16_ohm_m2": 23.6, "spin_polarisation_of_current_percent": -13}, "structure": {"cell": {"a": 3.532, "c": 12.954}, "sites": [["Y", "2a", 0, 0, 0], ["Sc", "2a", 0, 0, 0.3232], ["Mg", "2a", 0, 0, 0.673]], "relaxed_in": "r²SCAN", "starting_structure": "a calculated one from the Alexandria database"}, "ground_state": {"method": "r²SCAN", "program": "dft", "energy_above_hull_meV_per_atom": 47, "magnetic_order": "ferromagnetic"}, "notes_on_the_results": {"notes": ["The plasma frequency is 2.92 eV in the ab plane and 2.57 along c, with a root mean square of 2.81.", "The resistivity times λ is 21.4 × 10⁻¹⁶ Ω m² in the ab plane and 23.6 along c, with a harmonic mean of 22.0.", "The mean plasma frequency is 1.86 eV for the majority spin and 2.11 eV for the minority spin, which add in squares. In these sums the two spins have 0.35 and 0.38 states per eV and atom, with root-mean-square velocities of 3.20 and 3.48 × 10⁵ m/s. With one relaxation time, the current's spin polarisation is 13%, in favour of the minority spin."]}, "run_times": {"this_property": ["r²SCAN single point with band energies (3 atoms, 2,700 k-points, bands at 108 k-points, spin-polarised): 36 s on 4 vCPUs (AMD EPYC).", "r²SCAN single point with band energies, 4 runs (3 atoms, 2,700 k-points, spin-polarised): from 13 s (bands at 244 k-points) to 18 s (bands at 638 k-points) on 16 vCPUs (AMD EPYC), summing to 63 s.", "BoltzTraP2, band interpolation and Boltzmann transport, 3 runs (3 atoms, 7 bands): from 5 s (108 irreducible k-points) to 11 s (638 irreducible k-points) on 4 vCPUs (AMD EPYC), summing to 21 s.", "Together these used 21 vCPU-minutes."]}}